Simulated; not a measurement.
{"material": "amorphous Sb₄₇Te₅₃", "nominal_atomic_percent": {"Sb": 47.0, "Te": 53.0}, "how_its_cells_were_made": "A learned potential (a NEP) cooled 6 melts of about 100 atoms (starting temperature 1200 K) at 2.1 to 6.3 K/ps, under 0.3 GPa, and another, PET-MAD, annealed them. VASP, in r²SCAN+rVV10 without spin, then relaxed each glass's atoms and volume at 0 K. The melts were cooled under a load, which was chosen to bring six trial glasses near their measured densities. So fast a quench leaves more disorder than a real glass has, and the composition may really crystallise or unmix.", "cell": "Number 1 of 6. One cell's values scatter about the glass's.", "atoms_in_the_cell": {"Sb": 46, "Te": 52}, "structure": {"method": "A learned potential's quench, last relaxed in r²SCAN+rVV10 by our DFT code.", "cubic_cell_side_angstrom": 15.086, "positions_angstrom": {"Sb": [[11.25, 7.87, 1.53], [2.24, 11.47, 3.28], [0.78, 8.18, 11.66], [14.31, 2.92, 10.38], [0.81, 8.5, 0.71], [8.67, 6.19, 10.23], [14.97, 7.91, 7.95], [1.11, 0.55, 13.73], [12.72, 13.11, 10.34], [5.85, 0.47, 11.08], [9.67, 9.43, 12.19], [10.96, 12.21, 6.83], [4.85, 8.76, 14.72], [7.8, 13.17, 1.56], [0.98, 4.16, 6.55], [5.25, 2.9, 12.64], [10.65, 6.72, 12.55], [3.2, 0.65, 9.43], [1.27, 2.59, 2.49], [5.97, 7.81, 5.05], [4.49, 13.37, 12.55], [14.11, 7.74, 3.99], [10.38, 7.42, 6.31], [4.97, 3.65, 4.89], [12.54, 1.18, 7.04], [10.69, 14.68, 0.53], [6.68, 13.28, 9.22], [0.34, 13.47, 9.29], [5.65, 4.38, 10.18], [10.23, 8.37, 9.11], [0.09, 11.85, 6.88], [7.18, 8.89, 1.3], [4.64, 5.92, 13.91], [9.49, 2.33, 11.28], [12.16, 3.9, 3.88], [7.06, 11.79, 5.6], [2.22, 5.4, 2.42], [5.76, 9.2, 8.94], [8.51, 10.97, 14.73], [8.72, 0.91, 5.6], [13.65, 2.36, 14.43], [8.48, 2.74, 1.88], [4.08, 14.72, 1.95], [13.31, 9.64, 11.62], [12.88, 11.64, 15.04], [1.88, 10.1, 13.56]], "Te": [[1.82, 13.47, 5.24], [4.04, 12.41, 9.7], [5.78, 11.74, 2.92], [8.72, 5.03, 3.55], [13.4, 0.66, 11.94], [10.58, 10.62, 1.83], [6.09, 14.73, 14.99], [10.54, 14.25, 8.82], [13.59, 5.71, 6.01], [10.61, 1.41, 3.19], [2.14, 13.0, 0.88], [8.13, 10.75, 8.51], [14.71, 10.6, 2.49], [7.18, 8.16, 11.65], [6.77, 1.14, 3.58], [14.04, 1.96, 4.65], [13.51, 4.74, 1.56], [12.18, 9.38, 5.37], [10.84, 12.85, 13.31], [12.49, 6.99, 10.28], [4.98, 4.7, 2.27], [13.38, 14.17, 1.2], [3.87, 3.13, 8.27], [6.58, 11.52, 12.43], [2.21, 2.13, 11.71], [8.54, 9.01, 4.75], [12.88, 10.6, 8.88], [7.88, 3.94, 13.04], [14.95, 11.98, 12.86], [3.1, 5.76, 5.55], [3.88, 6.53, 11.28], [8.46, 15.0, 12.26], [9.49, 13.11, 4.54], [3.14, 1.87, 0.37], [13.61, 4.55, 12.66], [6.04, 14.38, 6.68], [1.77, 9.55, 9.4], [4.57, 9.96, 6.31], [10.72, 2.16, 14.51], [1.94, 5.53, 14.57], [13.01, 7.99, 14.35], [7.72, 2.31, 9.05], [8.62, 3.87, 6.16], [6.71, 6.77, 7.68], [3.45, 8.51, 2.07], [2.91, 1.7, 4.62], [13.19, 13.3, 5.52], [1.04, 5.53, 9.05], [0.16, 0.84, 7.98], [12.04, 3.47, 8.69], [8.93, 6.86, 0.22], [1.22, 8.63, 5.5]]}}, "density": {"method": "The volume that VASP's r²SCAN+rVV10 gave after the learned potential's quench.", "known_error": "It was about 4% under the measured density in 32 chalcogenide glasses and films.", "g_per_cm3": 5.92}, "thermal_conductivity": {"method": "Calculated by the harmonic theory of Allen and Feldman, in r²SCAN+rVV10 without spin, by our plane-wave PAW DFT code. That relaxed the cell's atoms again at its volume, to 0.003 eV/Å, and found its force constants by perturbation theory, at 300 eV and Γ. They were interpolated to 4×4×4 wavevectors. The long-ranged forces of the Born charges are left out in this cell, where the filled and empty levels at that k-point, which may be a defect's, lie within 0.5 eV, and the levels there are smeared by 0.05 eV. A mode's diffusivity sums its couplings to the others by the heat flux, and we gave that sum's delta function a Gaussian's standard deviation of 0.27 meV, which is four spacings of the lower half of the modes. The modes have Bose–Einstein statistics, and the structure is frozen at every temperature. Anharmonicity, the long free paths of sound waves, any electrons' heat and a film's interfaces are left out.", "known_error": "It usually reads low, and it failed its check on changes. For about 35 chalcogenide glasses and films at room temperature, it gave a median of about 0.75 of the measured value, and 0.6 to 1.15 for eight in ten. Most bulk selenides read about 0.7, as did Ge₂Sb₂Te₅, the best-measured film, while one laboratory's films and two Te-rich glasses mostly read high. It followed the changes among bulk Ge–Ga–Se glasses, but among like tellurides it did worse than assuming none. Other temperatures are unchecked, and many such glasses soften or crystallise below 600 K.", "at_300_k_w_per_m_k": 0.15, "along_x_y_and_z_at_300_k_w_per_m_k": [0.144, 0.156, 0.151], "by_temperature_w_per_m_k": {"100 K": 0.141, "150 K": 0.146, "200 K": 0.148, "250 K": 0.15, "300 K": 0.15, "400 K": 0.151, "500 K": 0.151, "600 K": 0.151}}, "notes_on_the_results": {"remarks": ["6 of the 6 melts showed Bragg peaks at first, and ended amorphous only when cooled again, faster."]}, "run_times": ["r²SCAN+rVV10 relaxation, perturbation theory and Allen–Feldman sums in our DFT code (98 atoms): 2,970 s on 16 vCPUs (AMD EPYC)."]}